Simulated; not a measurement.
{"formula": "La6AgAu", "space_group": "I4/mmm", "property": "plasma frequency and Fermi velocity", "method": {"name": "r²SCAN", "program": "The DFT code and BoltzTraP2 26.3.1", "known_error": "In our tests on 28 metals, its plasma frequencies missed the measured ones by 13% in the median and were mostly too high, most of all in the magnets Fe and FeSn, at 1.7 and 2.6 times the measured."}, "notes": ["BoltzTraP2 interpolated the bands from 1791 irreducible k-points. The sums over the Fermi surface are at 300 K, without spin–orbit coupling. The plasma frequency is Drude's, unscreened. All electrons are taken to have one mean free path λ, which isn't calculated. Correlations that make electrons heavier are left out.", "These are the figures of the magnetic order that is given, and can change much with that order.", "The remaining notes are on the crystal's structure and ground state.", "r²SCAN can give a metal moments that are too large, or that the real one lacks, and can choose the wrong order."], "values": {"plasma_frequency_eV": 2.81, "rms_fermi_velocity_1e5_m_per_s": 3.27, "resistivity_times_mean_free_path_1e-16_ohm_m2": 22.4, "lowest_plasma_frequency_eV": 1.1, "highest_plasma_frequency_eV": 3.35, "resistivity_times_mean_free_path_along_best_axis_1e-16_ohm_m2": 16.1, "resistivity_times_mean_free_path_along_worst_axis_1e-16_ohm_m2": 106}, "structure": {"cell": {"a": 5.4, "c": 18.031}, "sites": [["La", "4e", 0, 0, 0.2492], ["La", "8g", 0, 0.5, 0.1029], ["Ag", "2a", 0, 0, 0], ["Au", "2b", 0, 0, 0.5]], "relaxed_in": "r²SCAN", "starting_structure": "a calculated one from the Alexandria database"}, "ground_state": {"method": "r²SCAN", "program": "dft", "energy_above_hull_meV_per_atom": 7, "magnetic_order": "antiferromagnetic"}, "notes_on_the_results": {"notes": ["The plasma frequency is 3.35 eV in the ab plane and 1.10 along c, with a root mean square of 2.81. On their own k-mesh, these sums have 0.93 states per eV and atom at the Fermi level.", "The resistivity times λ is 16.1 × 10⁻¹⁶ Ω m² in the ab plane and 106 along c, with a harmonic mean of 22.4."]}, "run_times": {"this_property": ["r²SCAN single point with band energies, 15 runs (16 atoms, 243 k-points, spin-polarised): from 42 s (bands at 26 k-points) to 2.6 min (bands at 320 k-points) on 16 vCPUs (AMD EPYC), summing to 31 min.", "BoltzTraP2, band interpolation and Boltzmann transport, 6 runs (16 atoms, 26 bands): from 3 s (26 irreducible k-points) to 36 s (1,791 irreducible k-points) on 4 vCPUs (AMD EPYC), summing to 59 s.", "Together these used 8.3 vCPU-hours."]}}